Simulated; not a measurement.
{"formula": "K4CaZn3F12", "space_group": "Im-3m", "property": "effective masses", "method": {"name": "r²SCAN without spin–orbit coupling or phonons, as the bare bands' conductivity masses, averaged over each edge's carriers at 300 K", "program": "The DFT code and BoltzTraP2 26.3.1", "known_error": "In our tests against HSE06 with spin–orbit coupling, r²SCAN's mean masses were 8% off for the electrons of 12 semiconductors and 13% off for the holes of nine, which were mostly too light."}, "notes": ["The distance to the next band is the least at one k-point, among the states within 0.1 eV of the edge.", "The calculated cell is nearly 4 copies of a smaller one. That folds the bands, so the next band can be the same one, brought from another wavevector.", "The remaining notes are on the crystal's structure and ground state.", "The gap of a halide in r²SCAN is typically 25 to 35% too narrow, by our tests."], "values": {"electron_mass_mₑ": 0.53, "electron_density_of_states_mass_mₑ": 0.53, "effective_density_of_conduction_states_at_300_K_per_cm3": 9.7e+18, "distance_to_the_next_conduction_band_eV": 3.08, "hole_mass_mₑ": 1.5, "hole_density_of_states_mass_mₑ": 1.4, "effective_density_of_valence_states_at_300_K_per_cm3": 4.1e+19, "distance_to_the_next_valence_band_eV": 0.34}, "structure": {"cell": {"a": 8.274}, "sites": [["K", "8c", 0.25, 0.25, 0.25], ["Ca", "2a", 0, 0, 0], ["Zn", "6b", 0, 0.5, 0.5], ["F", "12d", 0.25, 0, 0.5], ["F", "12e", 0.2629, 0, 0]], "relaxed_in": "r²SCAN", "starting_structure": "a calculated one from the Alexandria database"}, "ground_state": {"method": "r²SCAN", "program": "dft", "energy_above_hull_meV_per_atom": 17, "magnetic_order": "none"}, "run_times": {"this_property": ["r²SCAN single point with band energies, 2 runs (20 atoms, 32 k-points): 16 s (bands at 16 k-points) and 25 s (bands at 22 k-points) on 4 vCPUs (Intel Xeon).", "r²SCAN single point with band energies, 3 runs (20 atoms, 32 k-points): from 11 s to 39 s (both of those: bands at 320 k-points) on 16 vCPUs, summing to 73 s.", "BoltzTraP2, band interpolation and Boltzmann transport (20 atoms, 3 bands, 87 irreducible k-points): 3 s on 4 vCPUs (Intel Xeon).", "Together these used 22 vCPU-minutes."]}}